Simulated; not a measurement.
{"series": "Capture at the levels of Sc_Hf–Sn_Hf in monoclinic HfO₂", "what_changes": "the charge", "about": "These values are gathered from the members' own records, and the series may have further members that aren't given here. A pair of members is compared in the methods that have both. The methods disagree on it if two put it in opposite orders, each by more than any stated margin, and it's otherwise too close to tell if one is within that margin. Signs are counted likewise. A percentage is null where the mean size is within the margin. Agreement between methods doesn't show that they're right.", "quantities": [{"quantity": "the level above the valence band, in eV", "methods_and_checks": ["DFT, in supercells of 120 to 224 sites, with the screened hybrid HSE06, r²SCAN with 1/ε∞ of exact exchange (DD-r²SCAN), the middle-range hybrid HISS and plain r²SCAN. Each has its own band edges and its own curves, along the line between the two charges' minima. A small v is a vacancy. HSE06's levels passed their lab check, missing 55 measured ones, mostly in Si, Ge and GaN, by 0.13 eV on average (10% of the gap), while HISS's and r²SCAN's failed it. HSE06's differences within a host missed by 0.14 eV, nearly their own mean size, its only three in oxides were about 0.4 eV too shallow, and no gate oxide or silicon nitride was checked."], "members": [{"member": "(+2/+1)", "note": "Its own record has further notes. Its +1 is a form that was reached from a neighbouring charge, 0.16 eV (3% of the gap) under the search's, and other members may have such a form uncounted."}, {"member": "(0/-1)", "HSE06": 0.57, "DD-r²SCAN": 1.06, "HISS": 1.11}, {"member": "(-1/-2)", "note": "-2 is never the stable charge. Its own record has further notes.", "HSE06": 4.92, "DD-r²SCAN": 5.48, "HISS": 5.69, "r²SCAN": 4.14}, {"member": "(-2/-3)", "note": "-2 is never the stable charge. Its own record has further notes.", "HSE06": 4.48, "DD-r²SCAN": 5.02, "HISS": 5.18, "r²SCAN": 3.77}]}, {"quantity": "the mean of the two charges' relaxation energies, in eV", "methods_and_checks": ["DFT, in supercells of 120 to 224 sites, with the screened hybrid HSE06, r²SCAN with 1/ε∞ of exact exchange (DD-r²SCAN), the middle-range hybrid HISS and plain r²SCAN. Each has its own band edges and its own curves, along the line between the two charges' minima. A small v is a vacancy. These missed their lab check: 20 in HSE06, mostly in GaN, were too large by 0.17 eV on average (53% of their mean), as an offset and not a factor, though changes within a host were good to 28%."], "members": [{"member": "(+2/+1)", "note": "Its own record has further notes. Its +1 is a form that was reached from a neighbouring charge, 0.16 eV (3% of the gap) under the search's, and other members may have such a form uncounted. HSE06's, DD-r²SCAN's and HISS's rest on an extended curve. In HSE06, DD-r²SCAN and HISS Sc_Hf–Sn_Hf(+1) changes its electronic state on the way to the conduction band, probably as its remaining hole hops to the carrier's atom."}, {"member": "(0/-1)", "note": "HSE06's, DD-r²SCAN's and HISS's rest on an extended curve.", "HSE06": 1.16, "DD-r²SCAN": 1.25, "HISS": 1.43}, {"member": "(-1/-2)", "note": "-2 is never the stable charge. Its own record has further notes. HSE06's, DD-r²SCAN's, HISS's and r²SCAN's rest on an extended curve.", "HSE06": 1.25, "DD-r²SCAN": 1.35, "HISS": 1.45, "r²SCAN": 1.08}, {"member": "(-2/-3)", "note": "-2 is never the stable charge. Its own record has further notes.", "HSE06": 1.14, "DD-r²SCAN": 1.2, "r²SCAN": 1.04}]}, {"quantity": "the classical barrier to capturing an electron, in eV, where the level is in the gap and the curves give one under 2.5", "methods_and_checks": ["DFT, in supercells of 120 to 224 sites, with the screened hybrid HSE06, r²SCAN with 1/ε∞ of exact exchange (DD-r²SCAN), the middle-range hybrid HISS and plain r²SCAN. Each has its own band edges and its own curves, along the line between the two charges' minima. A small v is a vacancy. These missed their lab check: half of 16 in HSE06 were 0.12 to 2.3 eV where the measured activation energy is under 0.09, so a high one doesn't show that the real capture is slow."], "members": [{"member": "(+2/+1)", "note": "Its own record has further notes. Its +1 is a form that was reached from a neighbouring charge, 0.16 eV (3% of the gap) under the search's, and other members may have such a form uncounted. HSE06's is over 2.5. In HSE06 Sc_Hf–Sn_Hf(+1) changes its electronic state on the way to the conduction band, probably as its remaining hole hops to the carrier's atom."}, {"member": "(0/-1)", "note": "HSE06's is over 2.5."}, {"member": "(-1/-2)", "note": "-2 is never the stable charge. Its own record has further notes. HSE06's, DD-r²SCAN's, HISS's and r²SCAN's rest on an extended curve.", "HSE06": 0.03, "DD-r²SCAN": 0.0, "HISS": 0.04}, {"member": "(-2/-3)", "note": "-2 is never the stable charge. Its own record has further notes.", "HSE06": 0.0, "DD-r²SCAN": 0.04, "HISS": 0.01, "r²SCAN": 0.01}]}, {"quantity": "the classical barrier to capturing a hole, in eV, where the level is in the gap and the curves give one under 2.5", "methods_and_checks": ["DFT, in supercells of 120 to 224 sites, with the screened hybrid HSE06, r²SCAN with 1/ε∞ of exact exchange (DD-r²SCAN), the middle-range hybrid HISS and plain r²SCAN. Each has its own band edges and its own curves, along the line between the two charges' minima. A small v is a vacancy. These missed their lab check: half of 16 in HSE06 were 0.12 to 2.3 eV where the measured activation energy is under 0.09, so a high one doesn't show that the real capture is slow."], "members": [{"member": "(+2/+1)", "note": "Its own record has further notes. Its +1 is a form that was reached from a neighbouring charge, 0.16 eV (3% of the gap) under the search's, and other members may have such a form uncounted. HSE06's and DD-r²SCAN's rest on an extended curve."}, {"member": "(0/-1)", "note": "HSE06's, DD-r²SCAN's and HISS's rest on an extended curve.", "HSE06": 0.06, "DD-r²SCAN": 0.0, "HISS": 0.01}, {"member": "(-1/-2)", "note": "-2 is never the stable charge. Its own record has further notes. HSE06's is over 2.5."}, {"member": "(-2/-3)", "note": "-2 is never the stable charge. Its own record has further notes. HSE06's is over 2.5."}]}]}